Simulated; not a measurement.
{"formula": "Ba8AgZn2", "space_group": "C2/m", "property": "Bader charges", "method": {"name": "r²SCAN, with Bader's analysis of the density", "program": "our DFT code", "known_error": "In our tests on over 100 crystals, our DFT code's and VASP's mean charges of an element differed by 0.01 e in the median, and by about 0.3 e at most, in perchlorates, where our DFT code's match a calculation with all the electrons."}, "notes": ["Sites are numbered by element in the order of the structure's list, and are given only where an element's atoms differ by 0.05 e or more.", "A Bader charge is not an oxidation state: in a salt it's usually smaller, and in an alloy it also counts how the atoms share the space.", "Our own script averages the atoms' charges, and gives any maximum of the density on a bond between two like atoms of a non-metal or metalloid to those atoms.", "Electrons between the atoms, as in an electride, count as an atom's unless the density has a maximum there.", "The remaining notes are on the crystal's structure and ground state.", "r²SCAN can give a metal moments that are too large, or that the real one lacks, and can choose the wrong order."], "caution": "The crystal's structure or ground state is in some doubt; see the notes after the results.", "structure": {"cell": {"a": 21.391, "b": 5.871, "c": 8.076, "beta": 102.93}, "sites": [["Ba", "4i", 0.0915, 0, 0.4289], ["Ba", "4i", 0.167, 0, 0.9712], ["Ba", "4i", 0.2882, 0, 0.6668], ["Ba", "4i", 0.4577, 0, 0.1974], ["Ag", "2a", 0, 0, 0], ["Zn", "4i", 0.3074, 0, 0.269]], "relaxed_in": "r²SCAN", "starting_structure": "a calculated one from the Alexandria database"}, "values": {"mean_charges_e": {"Ba": 0.7, "Ag": -1.9, "Zn": -1.85}, "charges_of_unlike_sites_e": {"Ba1": 0.62, "Ba2": 0.84, "Ba3": 0.67, "Ba4": 0.67}, "mean_basin_volumes_Å3": {"Ba": 41.9, "Ag": 56.2, "Zn": 51.3}}, "ground_state": {"method": "r²SCAN", "program": "our DFT code", "energy_above_hull_meV_per_atom": 50, "magnetic_order": "ferromagnetic", "kind_of_order_is_decided_in_this_method": false}, "notes_on_the_results": {"notes": ["The remaining notes are on the crystal's structure and ground state.", "The magnetic order is undecided, since no order with opposed spins was tried."]}, "run_times": {"this_property": ["Our DFT code, r²SCAN single point with Bader charges, 2 runs (11 atoms, 200 k-points, spin-polarised): 4.9 to 11 min each on 16 vCPUs (AMD EPYC)."]}}